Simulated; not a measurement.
{"series": "The ions of Ti(OtBu)ₙ, in the gas", "what_changes": "the number of OtBu ligands, n", "about": "These values are gathered from the members' own records, and the series may have further members that aren't given here. A pair of members is compared in the methods that have both. The methods disagree on it if two put it in opposite orders, each by more than any stated margin, and it's otherwise too close to tell if one is within that margin. Signs are counted likewise. A percentage is null where the mean size is within the margin. Agreement between methods doesn't show that they're right.", "quantities": [{"quantity": "the vertical ionisation energy, in eV", "methods_and_checks": ["Single points in PySCF, in a triple-zeta basis with diffuse functions (quadruple zeta for CCSD(T)), on ωB97X-D3(BJ) structures, with a shared spin–orbit shift and, unless the value is vertical, zero-point energy. A member may never have been made. The check that follows covers only the members that are marked as within it. On 24 measured vertical ionisation energies of transition metals' compounds (d⁰ and d¹⁰ halides and oxides, metallocenes and two carbonyls), ωB97M-V is off by a mean of 0.22 eV (2.3%), which passes the limit of 5% that was set beforehand, as do its trends."], "members": [{"member": "Ti(OtBu)", "note": "The methods disagree on the spin of Ti(OtBu): the quartet is lower in PBE0-D3(BJ) and r²SCAN-D4, by up to 0.25 eV. The relaxed Ti(OtBu) is taken as the doublet in every method. In the reference determinant of CCSD(T), Ti(OtBu) is a mixture of spins (⟨S²⟩ is 1.27, against 0.75 for a pure doublet), which makes CCSD(T) and B2GP-PLYP-D3(BJ) less sure.", "ωB97M-V": 6.0, "PBE0-D3(BJ)": 5.78, "r²SCAN-D4": 5.63, "B2GP-PLYP-D3(BJ)": 5.85, "CCSD(T)": 6.06}, {"member": "Ti(OtBu)2", "ωB97M-V": 6.32, "PBE0-D3(BJ)": 6.32, "r²SCAN-D4": 6.32, "B2GP-PLYP-D3(BJ)": 6.27}, {"member": "Ti(OtBu)3", "ωB97M-V": 6.71, "PBE0-D3(BJ)": 6.51, "r²SCAN-D4": 6.24, "B2GP-PLYP-D3(BJ)": 6.24}, {"member": "Ti(OtBu)4", "ωB97M-V": 9.07, "PBE0-D3(BJ)": 8.57, "r²SCAN-D4": 8.16, "B2GP-PLYP-D3(BJ)": 9.01}], "agreement": {"margin": 0.05, "all methods": {"on_each_member's_sign": {"agree": 4, "disagree": 0}, "on_each_pair's_order": {"agree": 5, "disagree": 1}}, "PBE0-D3(BJ) against ωB97M-V": {"on_each_member's_sign": {"agree": 4, "disagree": 0}, "on_each_pair's_order": {"agree": 6, "disagree": 0}, "mean_difference": -0.23, "mean_absolute_difference_as_percent_of_the_mean_size": 3.3, "mean_absolute_difference_in_changes_between_members_as_percent_of_their_mean_size": 15.8}, "r²SCAN-D4 against ωB97M-V": {"on_each_member's_sign": {"agree": 4, "disagree": 0}, "on_each_pair's_order": {"agree": 5, "disagree": 1}, "mean_difference": -0.438, "mean_absolute_difference_as_percent_of_the_mean_size": 6.2, "mean_absolute_difference_in_changes_between_members_as_percent_of_their_mean_size": 29.5}, "B2GP-PLYP-D3(BJ) against ωB97M-V": {"on_each_member's_sign": {"agree": 4, "disagree": 0}, "on_each_pair's_order": {"agree": 5, "disagree": 0, "too_close_to_tell": 1}, "mean_difference": -0.183, "mean_absolute_difference_as_percent_of_the_mean_size": 2.6, "mean_absolute_difference_in_changes_between_members_as_percent_of_their_mean_size": 14.1}}}, {"quantity": "the adiabatic ionisation energy, in eV", "methods_and_checks": ["Single points in PySCF, in a triple-zeta basis with diffuse functions (quadruple zeta for CCSD(T)), on ωB97X-D3(BJ) structures, with a shared spin–orbit shift and, unless the value is vertical, zero-point energy. A member may never have been made. Each ion has the lowest form that any start reached. Other isomers weren't searched for, and may lie lower. The check that follows covers only the members that are marked as within it. On 23 measured adiabatic ionisation energies of transition metals' compounds (small oxides, carbonyls, Cp compounds and three monofluorides), ωB97M-V is off by a mean of 0.22 eV (2.9%), which passes the limit of 5% that was set beforehand, as do its trends."], "members": [{"member": "Ti(OtBu)", "note": "The methods disagree on the spin of Ti(OtBu): the quartet is lower in PBE0-D3(BJ) and r²SCAN-D4, by up to 0.25 eV. The relaxed Ti(OtBu) is taken as the doublet in every method. In the reference determinant of CCSD(T), Ti(OtBu) is a mixture of spins (⟨S²⟩ is 1.27, against 0.75 for a pure doublet), which makes CCSD(T) and B2GP-PLYP-D3(BJ) less sure.", "ωB97M-V": 5.95, "PBE0-D3(BJ)": 5.72, "r²SCAN-D4": 5.56, "B2GP-PLYP-D3(BJ)": 5.77, "CCSD(T)": 5.98}, {"member": "Ti(OtBu)2", "ωB97M-V": 6.08, "PBE0-D3(BJ)": 6.06, "r²SCAN-D4": 5.96, "B2GP-PLYP-D3(BJ)": 6.05}, {"member": "Ti(OtBu)3", "ωB97M-V": 6.35, "PBE0-D3(BJ)": 6.19, "r²SCAN-D4": 5.96, "B2GP-PLYP-D3(BJ)": 5.97}, {"member": "Ti(OtBu)4", "ωB97M-V": 8.36, "PBE0-D3(BJ)": 8.15, "r²SCAN-D4": 8.01, "B2GP-PLYP-D3(BJ)": 8.33}], "agreement": {"margin": 0.05, "all methods": {"on_each_member's_sign": {"agree": 4, "disagree": 0}, "on_each_pair's_order": {"agree": 5, "disagree": 1}}, "PBE0-D3(BJ) against ωB97M-V": {"on_each_member's_sign": {"agree": 4, "disagree": 0}, "on_each_pair's_order": {"agree": 6, "disagree": 0}, "mean_difference": -0.155, "mean_absolute_difference_as_percent_of_the_mean_size": 2.3, "mean_absolute_difference_in_changes_between_members_as_percent_of_their_mean_size": 9.1}, "r²SCAN-D4 against ωB97M-V": {"on_each_member's_sign": {"agree": 4, "disagree": 0}, "on_each_pair's_order": {"agree": 5, "disagree": 0, "too_close_to_tell": 1}, "mean_difference": -0.312, "mean_absolute_difference_as_percent_of_the_mean_size": 4.7, "mean_absolute_difference_in_changes_between_members_as_percent_of_their_mean_size": 11.3}, "B2GP-PLYP-D3(BJ) against ωB97M-V": {"on_each_member's_sign": {"agree": 4, "disagree": 0}, "on_each_pair's_order": {"agree": 5, "disagree": 1}, "mean_difference": -0.155, "mean_absolute_difference_as_percent_of_the_mean_size": 2.3, "mean_absolute_difference_in_changes_between_members_as_percent_of_their_mean_size": 16.0}}}, {"quantity": "the adiabatic electron affinity, in eV", "methods_and_checks": ["Single points in PySCF, in a triple-zeta basis with diffuse functions (quadruple zeta for CCSD(T)), on ωB97X-D3(BJ) structures, with a shared spin–orbit shift and, unless the value is vertical, zero-point energy. A member may never have been made. Each ion has the lowest form that any start reached. Other isomers weren't searched for, and may lie lower. The check that follows covers only the members that are marked as within it. On 36 measured adiabatic electron affinities of transition metals' compounds (mostly oxides and carbonyls, with only two halides), ωB97M-V is off by a mean of 0.20 eV (9.8%), which passes the limit of 12% that was set beforehand, as do its trends."], "members": [{"member": "Ti(OtBu)", "note": "The methods disagree on the spin of Ti(OtBu): the quartet is lower in PBE0-D3(BJ) and r²SCAN-D4, by up to 0.25 eV. The relaxed Ti(OtBu) is taken as the doublet in every method. In r²SCAN-D4 the adiabatic affinity is above the vertical detachment energy, by up to 0.18 eV in electronic energy, which a method's own lowest structures and states couldn't give. These are single points on ωB97X-D3(BJ)'s, so at least one of the two values is poor there. Its own record has more doubts.", "ωB97M-V": 0.73, "PBE0-D3(BJ)": 0.81, "r²SCAN-D4": 0.85, "B2GP-PLYP-D3(BJ)": 0.73, "CCSD(T)": 0.75}, {"member": "Ti(OtBu)2", "note": "In the reference determinant of B2GP-PLYP-D3(BJ), Ti(OtBu)2⁻ is a mixture of spins (⟨S²⟩ is 1.03, against 0.75 for a pure doublet), which makes B2GP-PLYP-D3(BJ) less sure.", "ωB97M-V": 0.69, "PBE0-D3(BJ)": 0.44, "r²SCAN-D4": 0.41, "B2GP-PLYP-D3(BJ)": 0.47}, {"member": "Ti(OtBu)3", "ωB97M-V": 0.21, "PBE0-D3(BJ)": 0.0, "r²SCAN-D4": 0.06, "B2GP-PLYP-D3(BJ)": 0.05}, {"member": "Ti(OtBu)4", "ωB97M-V": 0.64, "PBE0-D3(BJ)": 0.42, "r²SCAN-D4": 0.16, "B2GP-PLYP-D3(BJ)": 0.27}], "agreement": {"margin": 0.05, "all methods": {"on_each_member's_sign": {"agree": 3, "disagree": 0, "too_close_to_tell": 1}, "on_each_pair's_order": {"agree": 4, "disagree": 0, "too_close_to_tell": 2}}, "PBE0-D3(BJ) against ωB97M-V": {"on_each_member's_sign": {"agree": 3, "disagree": 0, "too_close_to_tell": 1}, "on_each_pair's_order": {"agree": 4, "disagree": 0, "too_close_to_tell": 2}, "mean_difference": -0.15, "mean_absolute_difference_as_percent_of_the_mean_size": 33.5, "mean_absolute_difference_in_changes_between_members_as_percent_of_their_mean_size": 62.1}, "r²SCAN-D4 against ωB97M-V": {"on_each_member's_sign": {"agree": 4, "disagree": 0}, "on_each_pair's_order": {"agree": 4, "disagree": 0, "too_close_to_tell": 2}, "mean_difference": -0.197, "mean_absolute_difference_as_percent_of_the_mean_size": 45.4, "mean_absolute_difference_in_changes_between_members_as_percent_of_their_mean_size": 119.9}, "B2GP-PLYP-D3(BJ) against ωB97M-V": {"on_each_member's_sign": {"agree": 3, "disagree": 0, "too_close_to_tell": 1}, "on_each_pair's_order": {"agree": 4, "disagree": 0, "too_close_to_tell": 2}, "mean_difference": -0.188, "mean_absolute_difference_as_percent_of_the_mean_size": 33.0, "mean_absolute_difference_in_changes_between_members_as_percent_of_their_mean_size": 72.7}}}, {"quantity": "the peak of the total cross section for ionisation by electrons, in Å²", "methods_and_checks": ["The binary-encounter-Bethe (BEB) model, on PySCF's Hartree–Fock orbitals with its threshold moved to DFT's ionisation energy, or on G₀W₀'s levels from ωB97X-D3(BJ). Both have core potentials beyond Ne. On 1 measured peak cross section of a transition metal's compound, BEB on Hartree–Fock's levels is off by 0.30 Å² (2.0%), but that is too few to judge."], "members": [{"member": "Ti(OtBu)", "note": "The methods disagree on the spin of Ti(OtBu): the quartet is lower in PBE0-D3(BJ) and r²SCAN-D4, by up to 0.25 eV. The relaxed Ti(OtBu) is taken as the doublet in every method. In the reference determinant of CCSD(T), Ti(OtBu) is a mixture of spins (⟨S²⟩ is 1.27, against 0.75 for a pure doublet), which makes CCSD(T) and B2GP-PLYP-D3(BJ) less sure.", "BEB on Hartree–Fock's levels": 16.1, "BEB on G₀W₀'s levels": 18.6}, {"member": "Ti(OtBu)2", "BEB on Hartree–Fock's levels": 27.4, "BEB on G₀W₀'s levels": 31.7}, {"member": "Ti(OtBu)3", "BEB on Hartree–Fock's levels": 38.6, "BEB on G₀W₀'s levels": 44.8}, {"member": "Ti(OtBu)4", "BEB on Hartree–Fock's levels": 49.6, "BEB on G₀W₀'s levels": 58.3}], "agreement": {"BEB on G₀W₀'s levels against BEB on Hartree–Fock's levels": {"on_each_member's_sign": {"agree": 4, "disagree": 0}, "on_each_pair's_order": {"agree": 6, "disagree": 0}, "mean_difference": 5.42, "mean_absolute_difference_as_percent_of_the_mean_size": 16.5, "mean_absolute_difference_in_changes_between_members_as_percent_of_their_mean_size": 18.4}}}, {"quantity": "the mean static electronic polarisability, in Å³", "methods_and_checks": ["ωB97M-V without its VV10 term, in PySCF, with all electrons in x2c-TZVPPall and diffuse functions. The polarisability is the electronic part alone, from the dipole in small static fields. The check that follows covers only the members that are marked as within it. On 16 measured polarisabilities (of hydrides, halides, three metallocenes and OsO4), ωB97M-V is off by a mean of 0.31 Å³ (3.6%), which passes the limit of 6% that was set beforehand, as do its trends."], "members": [{"member": "Ti(OtBu)", "note": "The methods disagree on the spin of Ti(OtBu): the quartet is lower in PBE0-D3(BJ) and r²SCAN-D4, by up to 0.25 eV. The relaxed Ti(OtBu) is taken as the doublet in every method. In the reference determinant of CCSD(T), Ti(OtBu) is a mixture of spins (⟨S²⟩ is 1.27, against 0.75 for a pure doublet), which makes CCSD(T) and B2GP-PLYP-D3(BJ) less sure.", "ωB97M-V": 22.1}, {"member": "Ti(OtBu)2", "ωB97M-V": 23.8}, {"member": "Ti(OtBu)3", "ωB97M-V": 30.1}, {"member": "Ti(OtBu)4", "ωB97M-V": 37.7}]}]}